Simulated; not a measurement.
{"formula": "Fe3O3(PO4)", "space_group": "R3m", "property": "surface energy and band edges", "of": {"face": "(1 1 -2 0)", "termination": "half a plane of FeO, with half a plane of FeO at 0.92 Å and O at 1.21 Å beneath it as cut"}, "method": {"name": "r²SCAN+U (U = 2.5 eV on Fe) on a slab", "program": "dft", "known_error": "Magnets with a gap are untested, and on ten faces of other crystals ionisation energies were on average 0.8 eV too low in r²SCAN and 0.4 eV off in HSE06, and up to 1.7 and 1.1 too low. No slab in those tests had a U."}, "notes": ["The slab was started in the crystal's magnetic order, and no other was tried at the face.", "The band edges are the crystal's own, and leave out the face's states in the gap.", "The moments are sizes, for each element's outermost atoms, however deep those lie. Each is within a sphere whose radius is about 0.4 of its atom's shortest bond, so a change in that bond at the face changes the value by that alone.", "The cut isn't flat, but goes round some atoms.", "The cut breaks 12.6 Fe–O (1.92 to 2.18 Å) bonds per nm², for the two new faces together.", "With a U, the d or f electrons at a face may have several states, and no other was sought.", "The slab is bare and stoichiometric. A learned potential (PET-OMat) chose its cut and starting positions, from which r²SCAN+U relaxed it, with its middle held. A reconstruction may have been missed.", "The remaining notes are on the crystal's structure and ground state.", "In our tests on oxides, the gap in r²SCAN with a U missed measured ones by 0.5 eV on average, and was about as often too wide as too narrow.", "r²SCAN+U can choose the wrong magnetic order, or give one to a crystal that really has none."], "caution": "Some of these results are doubtful; see the notes after them.", "structure": {"cell": {"a": 8.03, "c": 6.871}, "sites": [["Fe", "9b", 0.1298, 0.8702, 0], ["P", "3a", 0, 0, 0.5922], ["O", "3a", 0, 0, 0.8223], ["O", "9b", 0.2066, 0.7934, 0.7745], ["O", "9b", 0.2283, 0.7717, 0.1966]], "relaxed_in": "r²SCAN+U (U = 2.5 eV on Fe)", "starting_structure": "a measured one from the Crystallography Open Database", "slab": {"atoms": 110, "thickness_A": 20.1, "surface_cell": {"a": 6.52, "b": 10.27, "gamma": 72.2}}}, "values": {"surface_energy_J_per_m2": 1.11, "ionisation_energy_eV": 7.75, "electron_affinity_eV": 4.98, "gap_at_face_eV": 1.99, "filled_surface_states_above_valence_top_eV": 0.31, "empty_surface_states_below_conduction_bottom_eV": 0.47, "tensile_surface_stress_averaged_over_directions_N_per_m": -0.8, "outer_atoms_move_out_from_slab_middle_A": {"Fe": -0.77, "O": 0.05}, "moment_within_spheres_of_topmost_atoms_μB": {"Fe": 3.67}, "their_moment_within_spheres_in_the_crystal_μB": {"Fe": 3.85}}, "ground_state": {"method": "r²SCAN+U", "program": "dft", "energy_above_hull_meV_per_atom": 6, "magnetic_order": "antiferromagnetic"}, "notes_on_the_results": {"notes": ["A calculation of the band edges in HSE06 failed.", "The surface stress isn't converged with thickness: a thinner slab gives 0.1 N/m."]}, "run_times": {"this_property": ["The learned potential PET-OMat, first guess at the structure, which DFT may not use (22 atoms): 8 s on 4 vCPUs (AMD EPYC).", "The learned potential PET-OMat, screening and relaxations of candidate slabs, 6 runs: from 14 s (at most 96 atoms) to 7.2 min (at most 200 atoms, 7 faces) on 16 vCPUs, summing to 22 min.", "r²SCAN+U single point, 16 runs (spin-polarised): from 20 s (44 atoms, 32 k-points) to 14 min (176 atoms, 4 k-points, cell with vacuum) on 16 vCPUs (AMD EPYC), summing to 81 min.", "r²SCAN+U single point, 4 runs (22 atoms, spin-polarised): from 20 s (4×4×4 k-mesh) to 49 s (60 k-points) on 4 vCPUs (AMD EPYC), summing to 2.2 min.", "r²SCAN+U single point, 5 runs (spin-polarised, cell with vacuum): from 6.2 min (110 atoms, 63 k-points) to 39 min (176 atoms, 36 k-points) on 32 vCPUs (AMD EPYC), summing to 2.1 h.", "r²SCAN+U relaxation in a fixed cell, 4 runs (spin-polarised, cell with vacuum): from 97 s (66 atoms, 6 k-points, 6 steps) to 7.7 min (66 atoms, 30 k-points, 5 steps) on 16 vCPUs (AMD EPYC), summing to 17 min.", "r²SCAN+U relaxation in a fixed cell (110 atoms, 30 k-points, spin-polarised, cell with vacuum, 7 steps): 15 min on 32 vCPUs (AMD EPYC).", "HSE06 single point (22 atoms, 32 k-points, spin-polarised): 26 s on 16 vCPUs (AMD EPYC).", "r²SCAN+U single point with band energies (22 atoms, 32 k-points, bands at 1 k-point, spin-polarised): 17 s on 4 vCPUs (AMD EPYC).", "r²SCAN+U single point with band energies (110 atoms, 8 k-points, bands at 17 k-points, spin-polarised, cell with vacuum): 5.7 min on 16 vCPUs (AMD EPYC).", "HSE06 single point, unfinished, 2 runs (66 atoms, spin-polarised, cell with vacuum): 5.0 h (4 k-points) and 7.6 h (12 k-points) on 16 vCPUs (AMD EPYC).", "Together these used 311 vCPU-hours.", "These runs were for 6 cuts of its faces together."]}}